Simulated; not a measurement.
{"formula": "AlTaVO6", "space_group": "P4_2nm", "property": "electric field gradients and quadrupole couplings", "method": {"name": "r²SCAN+U (U = 1 eV on V)", "program": "dft", "known_error": "In our tests on 74 crystals, none a known magnet or with a U, 83 quadrupole couplings lay typically 10% from the measured ones, but small ones can be far off, and in four salts with nearly degenerate d orbitals Fe's Mössbauer splittings were mostly 1.6 to 3 times too large."}, "notes": ["The gradients are for atoms at rest. Vzz is the tensor's principal value of largest size. A coupling is the size of eQVzz/h, for the isotope's tabulated quadrupole moment Q (Stone, IAEA, INDC(NDS)-0833, 2021). A site's number counts its element's sites in the structure's order.", "Spin–orbit coupling is left out, which can move the gradients at and beside Ta. In our tests it moved some heavy elements' by next to nothing, and Bi's in Bi₂Se₃ by over half.", "The gradients are those of the magnetic state, whose order, uneven filling of the orbitals or slight distortion can give a site a gradient or an asymmetry that the structure's symmetry forbids. Where it makes a site's atoms differ, the largest is given. An NQR line leaves out the hyperfine field of that order, which would split it.", "The remaining notes are on the crystal's structure and ground state.", "r²SCAN+U can choose the wrong magnetic order, or give one to a crystal that really has none.", "A U can give moments to a compound with one d electron that really has none, as it does the metal SrVO₃, and VO₂, whose ions really pair."], "caution": "Some of these results are doubtful; see the notes after them.", "values": {"sites": {"Al": {"Vzz_1e21_V_per_m2": 0.46, "asymmetry": 0.29, "Vzz_axis": "at right angles to c", "isotope": "27Al", "quadrupole_coupling_size_MHz": 1.62, "highest_NQR_line_MHz": 0.479}, "Ta": {"Vzz_1e21_V_per_m2": 15.5, "asymmetry": 0.14, "isotope": "181Ta", "quadrupole_coupling_size_MHz": 1188, "highest_NQR_line_MHz": 254}, "V": {"Vzz_1e21_V_per_m2": 7.93, "asymmetry": 0.02, "isotope": "51V", "quadrupole_coupling_size_MHz": 9.98, "highest_NQR_line_MHz": 2.14}, "O1": {"Vzz_1e21_V_per_m2": -2.51, "asymmetry": 0.99, "isotope": "17O", "quadrupole_coupling_size_MHz": 1.55, "highest_NQR_line_MHz": 0.411}, "O2": {"Vzz_1e21_V_per_m2": 3.77, "asymmetry": 0.9, "isotope": "17O", "quadrupole_coupling_size_MHz": 2.34, "highest_NQR_line_MHz": 0.628}, "O3": {"Vzz_1e21_V_per_m2": 3.83, "asymmetry": 0.71, "isotope": "17O", "quadrupole_coupling_size_MHz": 2.37, "highest_NQR_line_MHz": 0.658}}}, "structure": {"cell": {"a": 4.528, "c": 8.878}, "sites": [["Al", "2a", 0, 0, 0], ["Ta", "2a", 0, 0, 0.3383], ["V", "2a", 0, 0, 0.67], ["O", "4c", 0.1907, 0.1907, 0.8363], ["O", "4c", 0.2019, 0.2019, 0.1619], ["O", "4c", 0.2039, 0.2039, 0.4996]], "relaxed_in": "r²SCAN+U (U = 1 eV on V)", "starting_structure": "a calculated one from the Alexandria database"}, "ground_state": {"method": "r²SCAN+U", "program": "dft", "energy_above_hull_meV_per_atom": 24, "magnetic_order": "antiferromagnetic"}, "notes_on_the_results": {"notes": ["By Löwdin's projections, Al's p orbital along the axis of Vzz holds 0.41 electrons, and the two across it 0.44 each on average. These counts move charge from anions to cations, so they compare only between sites with like neighbours, and to about 0.03 electron. In our tests an imbalance of under 0.2 electron followed the gradient poorly.", "Where the asymmetry is near 1, Vzz's sign and axis say little.", "The remaining notes are on the crystal's structure and ground state.", "The electrons with a U may settle in several states, and this is the lowest that a search found in this cell."]}, "run_times": {"this_property": ["r²SCAN+U single point with electric field gradients (18 atoms, 192 k-points, spin-polarised): 20 s on 16 vCPUs (AMD EPYC).", "r²SCAN+U single point (18 atoms, 192 k-points, spin-polarised): 29 s on 16 vCPUs (AMD EPYC).", "Together these used 13 vCPU-minutes."]}}